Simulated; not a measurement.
{"formula": "ScMgZrIr", "space_group": "F-43m", "property": "Bader charges", "method": {"name": "r²SCAN, with Bader's analysis of the density", "program": "our DFT code", "known_error": "In our tests on over 100 crystals, our DFT code's and VASP's mean charges of an element differed by 0.01 e in the median, and by about 0.3 e at most, in perchlorates, where our DFT code's match a calculation with all the electrons."}, "notes": ["A Bader charge is not an oxidation state: in a salt it's usually smaller, and in an alloy it also counts how the atoms share the space.", "Our own script averages the atoms' charges, and gives any maximum of the density on a bond between two like atoms of a non-metal or metalloid to those atoms.", "Electrons between the atoms, as in an electride, count as an atom's unless the density has a maximum there.", "The values leave out spin–orbit coupling."], "caution": "The crystal's structure or ground state is in some doubt; see the notes after the results.", "structure": {"cell": {"a": 6.701}, "sites": [["Sc", "4a", 0, 0, 0], ["Mg", "4c", 0.25, 0.25, 0.25], ["Zr", "4b", 0.5, 0.5, 0.5], ["Ir", "4d", 0.75, 0.75, 0.75]], "relaxed_in": "r²SCAN", "starting_structure": "a calculated one from the Open Quantum Materials Database"}, "values": {"mean_charges_e": {"Sc": 1.53, "Mg": 1.38, "Zr": 1.21, "Ir": -4.12}, "mean_basin_volumes_Å3": {"Sc": 11.2, "Mg": 6.7, "Zr": 16.7, "Ir": 40.6}}, "ground_state": {"method": "r²SCAN", "program": "our DFT code", "energy_above_hull_meV_per_atom": 95, "magnetic_order": "none"}, "notes_on_the_results": {"notes": ["The remaining notes are on the crystal's structure and ground state.", "The ground state's bands, in r²SCAN, touch or overlap only slightly, and that functional can close a real gap."]}, "run_times": {"this_property": ["Our DFT code, r²SCAN single point with Bader charges (4 atoms, 14×14×14 k-mesh): 24 s on 4 vCPUs (Intel Xeon)."]}}